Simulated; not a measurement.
{"material": "HfGe₂ on GaSb(001)", "family": "semiconductors under one contact", "design": {"semiconductor": "GaSb", "face": "(001)", "contact": "HfGe2"}, "name": "HfGe₂ on GaSb(001)", "semiconductor": "GaSb", "semiconductor_face": "(001)", "contact": "HfGe2", "contact_structure": "C49", "contact_space_group": "Cmcm", "spin": "none, so any magnetic order is left out", "terminating_element": null, "segregated_element": null, "method": "Periodic cells of alternating semiconductor and contact, each with two interfaces and its own orientation of the contact, which takes the strain. The learned potential PET-MAD chose each cell's endings and arrangement. Our DFT code then relaxed all but the semiconductor's middle in r²SCAN (PAW, 480 eV). A barrier joins r²SCAN's Fermi level to the bulk's HSE06 band edges through the electrostatic potential in that middle, with spin–orbit coupling in the valence edge. It and the interface energy are means of the cell's two interfaces. The interface energy is against the bulk semiconductor and the strained contact, whose strain energy is the learned potential's, at the chemical potentials given, which are in the middle of any range that is left free, and against the pure element for any added atoms. That with no reservoir has each cell at the potentials that favour it least, of those that the two crystals allow. A relaxation has settled once its forces are under 0.12 eV/Å and the next step promises under 0.03 eV, or once they are under 0.35 eV/Å and two steps have gained under 0.03 eV.", "check_against_measurements": {"summary": "The calculated electron barriers were compared with 84 published values, for cleanly laid metals and a few silicides on 16 semiconductors, and their difference between two semiconductors under one contact was 0.42 eV off (root mean square), or 0.38 eV without two partly finished cases. Diamond, SiC, GaN and ZnO were then set aside, as their barriers had been 0.6 to 1.2 eV off in separate checks of changing the contact, and on the other eleven it was 0.30 eV off, against 0.58 eV for predicting none, with barriers that were 0.16 eV too low on average, and nearly 0.4 eV on ZnS, ZnTe and CdTe. The difference between two contacts on one III–V crystal was worse than predicting none, and so was that between two nitrides or other such compounds on Si or Ge. On Ge, counting a later comparison, six of the seven contacts that were calculated under 0.35 eV measure 0.49 to 0.60. The ordered alloys, InAs, GaSb, AlSb, AlP, BP, BAs, BeTe, CdSe, the polar faces of CdS, compound contacts on any of these but Si and Ge, hole barriers, interface energies and the effect of changing the face are unchecked.", "properties": {"electron barrier": {"bar": "missed, with an error in a change of 0.42 eV, against a bar of 0.40 and 1.50 for predicting no change, once two partly finished cases are counted", "least_change_taken_as_resolved": "0.45 eV"}}, "failed": {"a barrier's change between two contacts on one III–V crystal": "an error in a change of 0.22 eV, against a bar of 0.40 and 0.17 for predicting no change", "a barrier's change between two nitrides or other such compounds on Si or Ge": "an error in a change of 0.36 eV, against a bar of 0.40 and 0.26 for predicting no change"}}, "notes": ["with one cell, the barrier is that of the arrangement found, and another search could give a different one", "every interface is clean and at 0 K; the search lets the outer 3 to 4 Å of each crystal mix, which for a reactive metal can take up most or all of the contact, as that may be only 11 Å thick", "the search is short and can miss the lowest arrangement, and the barriers have no image lowering or band bending", "the k-mesh is shifted to leave out the zone's centre, so states at a band's very edge aren't sampled; a negative barrier means that the Fermi level lies in the band, and its size is rough", "VASP supplied the band edges' small steps from the k-mesh to the true extrema, and the spin–orbit shift"], "electron_barrier_eV": 0.41, "hole_barrier_eV": 0.13, "hse06_band_gap_eV": 0.54, "interface_energy_J_per_m2": 0.68, "interface_energy_with_no_reservoir_J_per_m2": 1.12, "values_are": "means over the cells", "cells_without_a_result": 0, "barrier_standard_error_eV": 0.14, "barrier_standard_error_is": "from the 0.14 eV by which such a contact's cells usually scatter", "chemical_potentials_against_the_elements_eV": {"Ga": -0.23, "Sb": -0.23, "Hf": -0.72, "Ge": -0.36}, "cells": [{"contact_face": "(010)", "contact_strains_percent": [3.5, 2.4], "area_angstrom2": 75.2, "formula": "Ga29Ge49Hf30Sb28", "electron_barrier_eV": 0.41, "hole_barrier_eV": 0.13, "interface_energy_J_per_m2": 0.68, "rough_electron_barriers_at_the_semiconductors_upper_and_lower_faces_from_the_field_in_its_middle_eV": [0.48, 0.34], "k_mesh": [4, 4, 1], "largest_force_eV_per_angstrom": 0.107, "relaxation_settled": true, "thickest_mixed_layer_angstrom": 0.7, "contact_atoms": 79, "contact_atoms_over_3.6_angstrom_from_the_semiconductors": 57, "structure_from_the_learned_potential": {"lattice_angstrom": [[8.672, 0.0, 0.0], [0.0, 8.672, 0.0], [-1.928, -2.708, 41.32]], "species": ["Hf", "Hf", "Hf", "Hf", "Hf", "Ge", "Ge", "Ge", "Ge", "Ge", "Ge", "Ge", "Hf", "Ge", "Ge", "Ge", "Hf", "Hf", "Hf", "Hf", "Ga", "Ga", "Sb", "Sb", "Sb", "Sb", "Ga", "Ga", "Ga", "Ga", "Sb", "Sb", "Sb", "Sb", "Ga", "Ga", "Ga", "Ga", "Sb", "Sb", "Sb", "Sb", "Ga", "Ga", "Ga", "Ga", "Sb", "Sb", "Sb", "Sb", "Ga", "Ga", "Ga", "Ga", "Sb", "Sb", "Sb", "Sb", "Ga", "Ga", "Ga", "Ga", "Sb", "Sb", "Sb", "Sb", "Ga", "Ga", "Ga", "Ga", "Sb", "Sb", "Sb", "Sb", "Ga", "Ga", "Hf", "Hf", "Hf", "Hf", "Ge", "Ge", "Ga", "Hf", "Ge", "Ge", "Ge", "Ge", "Ge", "Ge", "Ge", "Hf", "Hf", "Hf", "Hf", "Hf", "Ge", "Ge", "Ge", "Ge", "Ge", "Ge", "Ge", "Ge", "Ge", "Ge", "Hf", "Hf", "Hf", "Hf", "Hf", "Ge", "Ge", "Ge", "Ge", "Ge", "Ge", "Ge", "Ge", "Ge", "Ge", "Hf", "Hf", "Hf", "Hf", "Hf", "Ge", "Ge", "Ge", "Ge", "Ge", "Ge", "Ge", "Ge", "Ge", "Ge"], "cartesian_positions_angstrom": [[6.083, 2.319, -15.693], [4.372, 5.796, -15.671], [2.616, 0.536, -15.658], [0.861, 4.02, -15.66], [7.84, 7.452, -15.654], [3.47, 3.186, -15.022], [8.586, 1.38, -14.881], [1.766, 6.618, -14.903], [5.307, 8.318, -14.863], [6.964, 4.938, -14.881], [5.186, 4.067, -13.159], [1.719, 2.308, -13.18], [4.4, 1.426, -13.021], [0.059, 5.805, -12.945], [3.553, 7.457, -12.927], [7.031, 0.57, -12.484], [7.75, 3.16, -12.851], [2.612, 4.86, -12.86], [0.95, 8.401, -12.839], [6.166, 6.678, -12.622], [5.802, 2.119, -10.702], [3.041, 2.378, -10.775], [6.705, 4.596, -10.176], [1.969, 0.026, -10.034], [6.387, 8.284, -9.871], [2.309, 4.775, -9.958], [4.488, 4.32, -8.51], [0.096, 4.412, -8.476], [4.149, 8.534, -8.435], [8.591, 8.671, -8.382], [4.342, 6.428, -6.867], [4.342, 2.12, -6.962], [0.01, 6.516, -6.857], [-0.017, 2.218, -6.936], [6.504, 2.168, -5.366], [6.504, 6.504, -5.366], [2.168, 2.168, -5.366], [2.168, 6.504, -5.366], [6.504, 4.336, -3.833], [6.504, 8.672, -3.833], [2.168, 4.336, -3.833], [2.168, 8.672, -3.833], [0.0, 0.0, -2.3], [0.0, 4.336, -2.3], [4.336, 0.0, -2.3], [4.336, 4.336, -2.3], [0.0, 2.168, -0.766], [0.0, 6.504, -0.766], [4.336, 2.168, -0.766], [4.336, 6.504, -0.766], [2.168, 6.504, 0.766], [2.168, 2.168, 0.766], [6.504, 6.504, 0.766], [6.504, 2.168, 0.766], [2.168, 8.672, 2.3], [2.168, 4.336, 2.3], [6.504, 8.672, 2.3], [6.504, 4.336, 2.3], [4.336, 4.336, 3.833], [4.336, 0.0, 3.833], [0.0, 4.336, 3.833], [0.0, 0.0, 3.833], [4.336, 6.504, 5.366], [4.336, 2.168, 5.366], [0.0, 6.504, 5.366], [0.0, 2.168, 5.366], [6.475, 2.268, 6.916], [6.483, 6.648, 6.951], [2.176, 2.069, 6.88], [2.224, 6.344, 6.912], [6.03, 4.458, 8.393], [2.508, 8.544, 8.39], [2.104, 4.15, 8.496], [6.236, 0.206, 8.604], [8.41, 5.214, 9.217], [0.021, 7.99, 9.202], [4.16, 8.325, 11.041], [2.393, 3.09, 11.263], [5.959, 4.753, 11.29], [7.578, 1.216, 11.312], [1.542, 0.479, 11.168], [4.992, 2.22, 11.378], [3.327, 5.694, 11.385], [0.664, 6.536, 11.475], [8.485, 3.84, 11.611], [6.716, 7.337, 11.614], [3.279, 1.304, 13.245], [4.95, 6.504, 13.324], [1.616, 4.796, 13.377], [6.746, 2.999, 13.399], [8.51, 8.305, 13.402], [4.172, 3.871, 14.084], [5.853, 0.421, 14.092], [2.441, 7.433, 14.118], [0.708, 2.187, 14.132], [7.605, 5.641, 14.127], [2.43, 3.042, 16.214], [5.88, 4.779, 16.209], [4.154, 8.251, 16.22], [0.683, 6.518, 16.215], [7.619, 1.31, 16.216], [5.025, 2.176, 16.233], [8.498, 3.915, 16.236], [6.752, 7.39, 16.233], [3.282, 5.648, 16.216], [1.553, 0.449, 16.245], [3.293, 1.313, 18.38], [6.754, 3.04, 18.366], [5.017, 6.512, 18.368], [1.563, 4.783, 18.364], [8.488, 8.248, 18.365], [4.158, 3.912, 19.013], [7.626, 5.644, 19.007], [5.889, 0.437, 19.019], [2.422, 7.383, 19.018], [0.687, 2.18, 19.013], [2.419, 3.053, 20.752], [5.892, 4.789, 20.748], [4.153, 8.255, 20.761], [0.683, 6.52, 20.751], [7.624, 1.316, 20.751], [3.288, 5.651, 21.396], [6.755, 7.384, 21.403], [5.025, 2.188, 21.389], [1.546, 0.45, 21.405], [8.489, 3.92, 21.399], [1.557, 4.786, 23.53], [5.027, 6.511, 23.536], [3.282, 1.329, 23.521], [8.486, 8.252, 23.539], [6.758, 3.05, 23.527], [4.164, 3.925, 23.541], [7.631, 5.656, 23.557], [5.892, 0.458, 23.548], [2.422, 7.381, 23.547], [0.683, 2.192, 23.545]]}, "structure_relaxed_in_r2scan": {"lattice_angstrom": [[8.672, 0.0, 0.0], [0.0, 8.672, 0.0], [-1.912, -2.669, 41.573]], "species": ["Hf", "Hf", "Hf", "Hf", "Hf", "Ge", "Ge", "Ge", "Ge", "Ge", "Ge", "Ge", "Hf", "Ge", "Ge", "Ge", "Hf", "Hf", "Hf", "Hf", "Ga", "Ga", "Sb", "Sb", "Sb", "Sb", "Ga", "Ga", "Ga", "Ga", "Sb", "Sb", "Sb", "Sb", "Ga", "Ga", "Ga", "Ga", "Sb", "Sb", "Sb", "Sb", "Ga", "Ga", "Ga", "Ga", "Sb", "Sb", "Sb", "Sb", "Ga", "Ga", "Ga", "Ga", "Sb", "Sb", "Sb", "Sb", "Ga", "Ga", "Ga", "Ga", "Sb", "Sb", "Sb", "Sb", "Ga", "Ga", "Ga", "Ga", "Sb", "Sb", "Sb", "Sb", "Ga", "Ga", "Hf", "Hf", "Hf", "Hf", "Ge", "Ge", "Ga", "Hf", "Ge", "Ge", "Ge", "Ge", "Ge", "Ge", "Ge", "Hf", "Hf", "Hf", "Hf", "Hf", "Ge", "Ge", "Ge", "Ge", "Ge", "Ge", "Ge", "Ge", "Ge", "Ge", "Hf", "Hf", "Hf", "Hf", "Hf", "Ge", "Ge", "Ge", "Ge", "Ge", "Ge", "Ge", "Ge", "Ge", "Ge", "Hf", "Hf", "Hf", "Hf", "Hf", "Ge", "Ge", "Ge", "Ge", "Ge", "Ge", "Ge", "Ge", "Ge", "Ge"], "cartesian_positions_angstrom": [[6.09, 2.266, -15.766], [4.366, 5.81, -15.754], [2.624, 0.549, -15.764], [0.852, 4.057, -15.774], [7.823, 7.476, -15.781], [3.47, 3.184, -15.17], [8.604, 1.384, -14.981], [1.754, 6.636, -15.041], [5.27, 8.316, -14.985], [6.983, 4.957, -15.041], [5.251, 4.126, -13.332], [1.783, 2.341, -13.317], [4.476, 1.487, -13.073], [0.117, 5.846, -13.054], [3.674, 7.496, -12.894], [7.161, 0.59, -12.56], [7.815, 3.22, -12.901], [2.683, 4.926, -12.912], [1.068, 8.41, -12.888], [6.263, 6.713, -12.514], [5.901, 2.136, -10.816], [3.066, 2.309, -10.876], [6.702, 4.639, -10.207], [1.953, -0.013, -10.056], [6.402, 8.356, -9.857], [2.294, 4.695, -10.028], [4.46, 4.305, -8.516], [0.09, 4.431, -8.496], [4.144, 8.534, -8.464], [8.604, 8.71, -8.369], [4.338, 6.431, -6.882], [4.338, 2.107, -6.962], [0.013, 6.534, -6.87], [-0.015, 2.244, -6.927], [6.504, 2.168, -5.366], [6.504, 6.504, -5.366], [2.168, 2.168, -5.366], [2.168, 6.504, -5.366], [6.504, 4.336, -3.833], [6.504, 8.672, -3.833], [2.168, 4.336, -3.833], [2.168, 8.672, -3.833], [0.0, 0.0, -2.3], [0.0, 4.336, -2.3], [4.336, 0.0, -2.3], [4.336, 4.336, -2.3], [0.0, 2.168, -0.766], [0.0, 6.504, -0.766], [4.336, 2.168, -0.766], [4.336, 6.504, -0.766], [2.168, 6.504, 0.766], [2.168, 2.168, 0.766], [6.504, 6.504, 0.766], [6.504, 2.168, 0.766], [2.168, 8.672, 2.3], [2.168, 4.336, 2.3], [6.504, 8.672, 2.3], [6.504, 4.336, 2.3], [4.336, 4.336, 3.833], [4.336, 0.0, 3.833], [0.0, 4.336, 3.833], [0.0, 0.0, 3.833], [4.336, 6.504, 5.366], [4.336, 2.168, 5.366], [0.0, 6.504, 5.366], [0.0, 2.168, 5.366], [6.477, 2.265, 6.93], [6.496, 6.641, 6.951], [2.164, 2.094, 6.886], [2.216, 6.342, 6.924], [6.096, 4.46, 8.445], [2.461, 8.548, 8.383], [2.148, 4.161, 8.54], [6.181, 0.196, 8.627], [8.455, 5.26, 9.295], [-0.006, 8.094, 9.26], [4.103, 8.432, 11.015], [2.413, 3.121, 11.309], [5.933, 4.757, 11.342], [7.551, 1.282, 11.35], [1.517, 0.566, 11.131], [4.985, 2.285, 11.039], [3.32, 5.777, 11.708], [0.636, 6.615, 11.513], [8.479, 3.885, 11.721], [6.663, 7.387, 11.737], [3.308, 1.364, 13.313], [4.993, 6.557, 13.528], [1.578, 4.836, 13.507], [6.719, 3.034, 13.478], [8.516, 8.355, 13.489], [4.185, 3.919, 14.209], [5.839, 0.494, 14.229], [2.437, 7.473, 14.254], [0.712, 2.225, 14.24], [7.615, 5.666, 14.237], [2.441, 3.081, 16.333], [5.889, 4.822, 16.336], [4.152, 8.304, 16.352], [0.682, 6.564, 16.335], [7.624, 1.37, 16.336], [5.024, 2.214, 16.357], [8.494, 3.948, 16.354], [6.757, 7.438, 16.336], [3.286, 5.7, 16.329], [1.568, 0.499, 16.361], [3.294, 1.364, 18.502], [6.756, 3.091, 18.489], [5.032, 6.558, 18.486], [1.565, 4.826, 18.478], [8.498, 8.297, 18.474], [4.16, 3.961, 19.102], [7.634, 5.691, 19.11], [5.9, 0.488, 19.109], [2.425, 7.432, 19.107], [0.691, 2.224, 19.113], [2.426, 3.093, 20.916], [5.896, 4.827, 20.908], [4.163, 8.292, 20.911], [0.693, 6.567, 20.909], [7.634, 1.356, 20.921], [3.294, 5.692, 21.54], [6.768, 7.432, 21.554], [5.027, 2.22, 21.544], [1.563, 0.495, 21.571], [8.498, 3.96, 21.545], [1.554, 4.834, 23.667], [5.038, 6.55, 23.677], [3.309, 1.363, 23.698], [8.5, 8.286, 23.701], [6.761, 3.097, 23.664], [4.163, 3.96, 23.689], [7.637, 5.697, 23.688], [5.898, 0.494, 23.705], [2.445, 7.406, 23.698], [0.688, 2.239, 23.686]]}}], "notes_on_the_results": {"notes": ["the search could add or remove atoms at the chemical potentials given, as if from a reservoir, and the interface energy includes what that gained; had the two crystals been their only source, with pure elements left over, the same cells would give 1.12 J/m², or less if those elements reacted in turn", "the calculated gap is 0.2 to 0.4 eV narrower than the measured one"]}, "run_times": ["structure search with the learned potential PET-MAD (136 atoms): 845 s on 16 vCPUs (AMD EPYC).", "r²SCAN relaxation in our DFT code (136 atoms): 388 s on 16 vCPUs (AMD EPYC).", "r²SCAN single point in our DFT code (136 atoms): 374 s on 60 vCPUs (AMD EPYC)."]}